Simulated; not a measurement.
{"formula": "LiLa2TaO6", "space_group": "P2_1/c", "property": "electric field gradients and quadrupole couplings", "method": {"name": "r²SCAN", "program": "dft", "known_error": "In our tests on 74 crystals, 83 quadrupole couplings of various elements lay typically 10% from the measured ones, and within 25% four times in five, though small ones can be far off."}, "notes": ["The gradients are for atoms at rest. Vzz is the tensor's principal value of largest size. A coupling is the size of eQVzz/h, for the isotope's tabulated quadrupole moment Q (Stone, IAEA, INDC(NDS)-0833, 2021). A site's number counts its element's sites in the structure's order.", "Spin–orbit coupling is left out, which can move the gradients at and beside Ta. In our tests it moved some heavy elements' by next to nothing, and Bi's in Bi₂Se₃ by over half.", "The remaining notes are on the crystal's structure and ground state.", "In a wide-gap oxide of Ti, V, Nb, Ta, Mo or W, the gap in r²SCAN is typically 0 to 15% below the measured edge of absorption, by our tests."], "caution": "Some of these results are doubtful; see the notes after them.", "values": {"sites": {"Li": {"Vzz_1e21_V_per_m2": -0.038, "asymmetry": 0.55, "isotope": "7Li", "quadrupole_coupling_size_MHz": 0.036, "highest_NQR_line_MHz": 0.019}, "La": {"Vzz_1e21_V_per_m2": -11.7, "asymmetry": 0.26, "Vzz_axis": "at 56° to its shortest bond (to O)", "isotope": "139La", "quadrupole_coupling_size_MHz": 58.1, "highest_NQR_line_MHz": 12.4}, "Ta": {"Vzz_1e21_V_per_m2": -3.99, "asymmetry": 0.98, "isotope": "181Ta", "quadrupole_coupling_size_MHz": 306, "highest_NQR_line_MHz": 58.8}, "O1": {"Vzz_1e21_V_per_m2": 2.01, "asymmetry": 0.32, "isotope": "17O", "quadrupole_coupling_size_MHz": 1.25, "highest_NQR_line_MHz": 0.366}, "O2": {"Vzz_1e21_V_per_m2": 1.84, "asymmetry": 0.34, "isotope": "17O", "quadrupole_coupling_size_MHz": 1.14, "highest_NQR_line_MHz": 0.335}, "O3": {"Vzz_1e21_V_per_m2": 0.98, "asymmetry": 0.58, "isotope": "17O", "quadrupole_coupling_size_MHz": 0.608, "highest_NQR_line_MHz": 0.172}}}, "structure": {"cell": {"a": 5.625, "b": 5.774, "c": 9.723, "beta": 125.03}, "sites": [["Li", "2a", 0, 0, 0], ["La", "4e", 0.2378, 0.0498, 0.7481], ["Ta", "2d", 0.5, 0, 0.5], ["O", "4e", 0.1684, 0.1905, 0.454], ["O", "4e", 0.26, 0.7163, 0.4478], ["O", "4e", 0.354, 0.0313, 0.2602]], "relaxed_in": "r²SCAN", "starting_structure": "a calculated one from the Open Quantum Materials Database"}, "ground_state": {"method": "r²SCAN", "program": "dft", "energy_above_hull_meV_per_atom": 3, "magnetic_order": "none"}, "notes_on_the_results": {"notes": ["Where the asymmetry is near 1, Vzz's sign and axis say little."]}, "run_times": {"this_property": ["r²SCAN single point with electric field gradients (20 atoms, 150 k-points): 8 s on 16 vCPUs (AMD EPYC)."]}}